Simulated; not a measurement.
{"material": "amorphous Y₇₉Al₂₁ oxynitride with 7% N", "nominal_atomic_percent": {"Al": 8.57, "N": 4.14, "O": 55.03, "Y": 32.25}, "how_its_cells_were_made": "The learned potential PET-MAD-S 1.6 cooled 6 melts of about 98 atoms (starting temperature 3600 to 4100 K) at 78 to 91 K/ps, with its pressure corrected to DFT's, to 45% of their starting temperature, and then to 300 K in a few ps. VASP, in r²SCAN+rVV10 without spin, then relaxed each glass's atoms and volume at 0 K. Springs kept the hot anions from pairing. So fast a quench leaves more disorder than a real glass has, and the composition may really crystallise or unmix.", "cell": "Number 2 of 6. One cell's values scatter about the glass's.", "atoms_in_the_cell": {"Al": 9, "N": 4, "O": 54, "Y": 31}, "structure": {"method": "A learned potential's quench, last relaxed in r²SCAN+rVV10 by our DFT code.", "cubic_cell_side_angstrom": 11.107, "positions_angstrom": {"Al": [[8.15, 4.89, 2.26], [5.56, 1.46, 6.13], [7.55, 7.74, 6.9], [1.29, 6.49, 9.64], [1.26, 10.36, 7.82], [8.2, 2.22, 0.89], [3.43, 4.99, 5.88], [9.53, 2.7, 6.1], [4.15, 6.5, 10.71]], "N": [[1.51, 3.32, 3.56], [2.11, 6.18, 5.57], [3.65, 2.33, 1.51], [3.03, 6.83, 9.3]], "O": [[1.75, 0.39, 3.58], [8.01, 3.52, 6.48], [9.16, 6.82, 11.05], [3.88, 7.56, 1.08], [5.53, 0.56, 10.15], [6.2, 3.83, 9.91], [4.79, 5.49, 6.97], [8.51, 8.86, 5.93], [8.28, 7.13, 8.38], [8.01, 10.36, 3.57], [1.61, 8.72, 4.24], [0.55, 2.8, 1.0], [6.72, 7.84, 3.5], [4.45, 0.15, 6.39], [10.69, 9.82, 7.87], [10.8, 3.89, 6.26], [7.92, 0.1, 8.31], [0.77, 5.27, 10.84], [7.01, 0.58, 5.7], [6.18, 8.71, 7.2], [5.47, 2.29, 7.68], [7.63, 6.31, 5.88], [2.92, 10.48, 0.89], [9.57, 1.62, 4.74], [10.27, 8.67, 2.4], [9.07, 1.36, 2.09], [8.9, 4.34, 8.99], [9.85, 1.61, 7.43], [2.94, 2.32, 9.25], [2.92, 3.59, 6.79], [4.31, 5.12, 4.29], [2.29, 9.11, 7.15], [1.45, 6.12, 2.57], [9.49, 5.86, 2.84], [8.67, 3.92, 0.87], [7.54, 3.86, 3.51], [4.23, 8.49, 5.15], [4.76, 11.0, 3.53], [3.85, 4.84, 0.02], [8.96, 9.81, 10.45], [8.7, 1.85, 10.4], [5.81, 7.04, 10.33], [0.12, 6.61, 8.28], [6.61, 9.73, 0.83], [4.43, 9.47, 9.08], [0.08, 0.05, 1.16], [0.75, 7.98, 10.65], [6.61, 1.86, 1.52], [1.62, 0.56, 6.72], [1.85, 10.77, 9.41], [10.29, 6.66, 5.42], [0.31, 2.06, 9.52], [5.42, 2.54, 4.78], [6.73, 5.56, 1.39]], "Y": [[8.86, 7.73, 4.06], [2.88, 10.3, 5.18], [4.21, 7.81, 7.44], [4.99, 0.25, 1.28], [9.36, 5.45, 7.12], [10.39, 3.66, 10.51], [10.83, 6.81, 1.31], [9.92, 0.39, 9.39], [6.12, 9.65, 4.79], [7.5, 2.47, 8.58], [7.54, 5.68, 10.19], [0.48, 5.08, 4.39], [8.95, 10.93, 6.32], [3.38, 2.11, 3.69], [8.95, 10.27, 1.57], [6.64, 9.87, 9.61], [0.81, 7.7, 6.29], [3.18, 7.07, 3.79], [1.84, 1.29, 11.08], [4.24, 4.0, 8.67], [1.27, 9.8, 2.29], [2.8, 9.0, 10.39], [9.91, 8.14, 9.46], [6.33, 4.65, 5.2], [7.48, 1.55, 3.72], [6.07, 7.72, 1.46], [0.05, 1.74, 2.94], [2.11, 4.23, 1.48], [4.05, 0.54, 8.55], [1.19, 2.51, 7.52], [5.42, 3.65, 0.91]]}}, "density": {"method": "The volume that VASP's r²SCAN+rVV10 gave after the learned potential's quench.", "known_error": "It was 4% from the measured density (root mean square) in 45 oxide glasses and dense films.", "g_per_cm3": 4.75}, "thermal_conductivity": {"method": "Calculated by the harmonic theory of Allen and Feldman, in r²SCAN+rVV10 without spin, by our plane-wave PAW DFT code. That relaxed the cell's atoms again at its volume, to 0.003 eV/Å, and found its force constants by perturbation theory, at 500 eV and Γ. They were interpolated to 4×4×4 wavevectors, with the long-ranged forces of the Born charges. A mode's diffusivity sums its couplings to the others by the heat flux, and we gave that sum's delta function a Gaussian's standard deviation of 1.1 meV, which is four spacings of the lower half of the modes. The modes have Bose–Einstein statistics, and the structure is frozen at every temperature. Anharmonicity, the long free paths of sound waves, any electrons' heat and a film's interfaces are left out.", "known_error": "It usually reads low, and it failed its check on films. For about 55 bulk oxide glasses at room temperature, it gave a median 0.8 of the measured value, and 0.65 to 1.1 for eight in ten. About a quarter of those were measured as diffusivities, which we multiplied by our own heat capacities. For 19 oxide and nitride films the median was 0.8 too, but that range was 0.5 to 1.6, and it predicted the changes between one laboratory's films no better than assuming none. In–Zn and In–Ga–Zn oxides read 0.45 to 0.75, and no oxide of Hf or Zr could be checked. Other temperatures are nearly unchecked, and the cold values can be much lower still, as Si₃N₄'s was at 100 K.", "at_300_k_w_per_m_k": 0.856, "along_x_y_and_z_at_300_k_w_per_m_k": [0.887, 0.853, 0.829], "by_temperature_w_per_m_k": {"100 K": 0.458, "150 K": 0.624, "200 K": 0.734, "250 K": 0.807, "300 K": 0.856, "400 K": 0.915, "500 K": 0.946, "600 K": 0.965}}, "dielectric_response": {"method": "Perturbation theory in r²SCAN+rVV10 by our DFT code, on a shifted 2×2×2 mesh, with the ions' part from the harmonic modes at Γ. One soft mode can dominate that part in a cell.", "known_error": "These weren't themselves checked against measurements. In 356 oxide cells both constants were a median 2% above those of a method in VASP, whose static constant erred by about 25% against measured oxides. That one was 1.6 to 1.8 times too high for five of nine films with much La or Zr, and only 0.4 to 0.6 of the four highest measured constants, those of Nb₂O₅, SrTa₂O₆, LaLuO₃ and a bismuth borate.", "electronic_dielectric_constant": 3.85, "static_dielectric_constant": 17.4, "mean_born_charges_e": {"Al": 2.56, "N": -2.76, "O": -2.31, "Y": 3.63}}, "run_times": ["r²SCAN+rVV10 relaxation, perturbation theory with a field and Allen–Feldman sums in our DFT code (98 atoms): 452 s on 16 vCPUs (AMD EPYC)."]}